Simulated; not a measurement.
{"formula": "Ti5C4O", "space_group": "Immm", "property": "plasma frequency and Fermi velocity", "method": {"name": "r²SCAN", "program": "The DFT code and BoltzTraP2 26.3.1", "known_error": "In our tests on 28 metals, its plasma frequencies missed the measured ones by 13% in the median and were mostly too high, most of all in the magnets Fe and FeSn, at 1.7 and 2.6 times the measured."}, "notes": ["BoltzTraP2 interpolated the bands from 346 irreducible k-points. The sums over the Fermi surface are at 300 K, without spin–orbit coupling. The plasma frequency is Drude's, unscreened. All electrons are taken to have one mean free path λ, which isn't calculated. Correlations that make electrons heavier are left out."], "structure": {"cell": {"a": 3.054, "b": 4.308, "c": 15.296}, "sites": [["Ti", "2a", 0, 0, 0], ["Ti", "4i", 0, 0, 0.1993], ["Ti", "4i", 0, 0, 0.3927], ["C", "4j", 0.5, 0, 0.0981], ["C", "4j", 0.5, 0, 0.3019], ["O", "2d", 0.5, 0, 0.5]], "relaxed_in": "r²SCAN", "starting_structure": "a calculated one from the Alexandria database"}, "values": {"plasma_frequency_eV": 4.26, "rms_fermi_velocity_1e5_m_per_s": 5.14, "resistivity_times_mean_free_path_1e-16_ohm_m2": 15.0, "lowest_plasma_frequency_eV": 2.68, "highest_plasma_frequency_eV": 5.45, "resistivity_times_mean_free_path_along_best_axis_1e-16_ohm_m2": 10.0, "resistivity_times_mean_free_path_along_worst_axis_1e-16_ohm_m2": 28.6}, "ground_state": {"method": "r²SCAN", "program": "dft", "energy_above_hull_meV_per_atom": 9, "magnetic_order": "none"}, "notes_on_the_results": {"notes": ["The plasma frequency is 5.45 eV along b, 4.19 along a and 2.68 along c, with a root mean square of 4.26. On their own k-mesh, these sums have 0.26 states per eV and atom at the Fermi level.", "The resistivity times λ is 10.0 × 10⁻¹⁶ Ω m² along b, 15.2 along a and 28.6 along c, with a harmonic mean of 15.0."]}, "run_times": {"this_property": ["r²SCAN single point with band energies (10 atoms, 480 k-points, bands at 128 k-points): 21 s on 4 vCPUs (AMD EPYC).", "r²SCAN single point with band energies, 2 runs (10 atoms, 480 k-points): 9 s (bands at 320 k-points) and 10 s (bands at 346 k-points) on 16 vCPUs (AMD EPYC).", "BoltzTraP2, band interpolation and Boltzmann transport, 2 runs (10 atoms, 5 bands): 4 s (346 irreducible k-points) and 5 s (128 irreducible k-points) on 4 vCPUs (AMD EPYC).", "Together these used 7.1 vCPU-minutes."]}}